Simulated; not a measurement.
{"formula": "Mg2GeO4", "space_group": "Fd-3m", "property": "infrared spectrum", "method": {"name": "r²SCAN, from the harmonic vibrations at Γ and the Born charges", "program": "dft", "known_error": "In our tests of r²SCAN on 200 measured infrared and Raman lines of 41 crystals, half of the frequencies were within 1.6% and nine in ten within 7%, soft ones worst, but no intensity was compared with a measurement."}, "notes": ["By symmetry, the optical modes are A1g + Eg + 3T2g, seen in Raman spectra alone; 4T1u, seen in infrared spectra alone; and 2A2u + 2Eu + T1g + 2T2u, seen in neither.", "The lines are at their harmonic, transverse frequencies. Stability away from Γ wasn't calculated. Only some are described one by one, mostly the strongest. Intensities are areas, averaged over directions and for a mole of the formula as it's written. A relative one has the largest as 100, and is null where symmetry forbids the line. Only the main shares of the kinetic energy are given. A line with no motion named may still stretch bonds.", "The remaining notes are on the crystal's structure and ground state.", "The measured crystal that matches it was made under high pressure, and may be only metastable at normal pressure.", "The gap in r²SCAN is typically 20 to 30% too narrow, by our tests."], "caution": "The crystal's structure or ground state is in some doubt; see the notes after the results.", "structure": {"origin_choice": 2, "cell": {"a": 8.248}, "sites": [["Mg", "16c", 0, 0, 0], ["Ge", "8b", 0.375, 0.375, 0.375], ["O", "32e", 0.2502, 0.2502, 0.2502]], "relaxed_in": "r²SCAN", "starting_structure": "a measured one from the Crystallography Open Database"}, "values": {"infrared_active_lines": 4, "strongest_line_cm-1": 404, "its_intensity_km_per_mol": 2412, "total_intensity_km_per_mol": 4270, "highest_polar_longitudinal_frequency_cm-1": 807, "lines": [{"frequency_cm-1": 212, "symmetry": "T2g", "relative_intensity": null, "raman_active": true, "kinetic_energy": "Ge 76%, O 24%", "motion": "shifts GeO₄ groups"}, {"frequency_cm-1": 267, "symmetry": "T1u", "relative_intensity": 4, "raman_active": false, "kinetic_energy": "Mg 40%, Ge 33%, O 28%"}, {"frequency_cm-1": 404, "symmetry": "T1u", "relative_intensity": 100, "raman_active": false, "kinetic_energy": "Mg 59%, O 40%", "motion": "stretches Mg–O"}, {"frequency_cm-1": 481, "symmetry": "T1u", "relative_intensity": 3, "raman_active": false, "kinetic_energy": "Mg 75%", "motion": "stretches Mg–O"}, {"frequency_cm-1": 663, "symmetry": "T1u", "relative_intensity": 70, "raman_active": false, "kinetic_energy": "O 84%, Ge 16%", "motion": "stretches Ge–O antisymmetrically"}, {"frequency_cm-1": 771, "symmetry": "A1g", "relative_intensity": null, "raman_active": true, "kinetic_energy": "O 100%", "motion": "stretches Ge–O symmetrically"}], "all_absorbing_lines_cm-1": [267, 404, 481, 663], "their_relative_intensities": [4, 100, 3, 70]}, "measured": ["The measured highest zone-centre phonon that isn't an LO mode is 777 cm⁻¹, at room temperature (quoted by Pramanik et al., arXiv:2012.13310, 2020).", "A measured frequency includes anharmonicity, which a harmonic one leaves out, and a mode that the measurement doesn't see can lie higher."], "ground_state": {"method": "r²SCAN", "program": "dft", "energy_above_hull_meV_per_atom": 0, "magnetic_order": "none"}, "notes_on_the_results": {"notes": ["The Born charges, as means over directions and each element's atoms, are 2.15 for Mg, 3.22 for Ge and −1.88 for O. A flat surface's strongest phonon polariton, at which the permittivity is −1, lies at 767 cm⁻¹.", "The remaining notes are on the crystal's structure and ground state.", "Learned potentials relaxed some other structures of this formula and put them higher, and DFT didn't calculate them, so one may still be lower."]}, "run_times": {"this_property": ["r²SCAN DFPT Γ-point phonons, permittivity and Born charges with their ground state (14 atoms, 4×4×4 k-mesh, 4×4×4 k-mesh for the field's response in a reduced basis): 1.7 min on 16 vCPUs (Intel Xeon)."]}}